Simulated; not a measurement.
{"formula": "CdSiAsP", "space_group": "Cc", "property": "point defect", "of": {"defect": "As vacancy"}, "method": {"name": "DD-RSH-CAM supercell at one k-point, with the atoms held where r²SCAN left them after a search in PBEsol, and corrected for its size", "program": "VASP 6.6.1, with our DFT code for the band gap and the permittivities, and pydefect 0.10.1 for the correction", "known_error": "Seven anion vacancies' levels were 0.2 eV from measured ones on average."}, "notes": ["Charges from +3 to −3 were calculated, in a supercell of 48 atoms whose images lie 10.6 Å apart. There, at one mean-value k-point, away from Γ, VASP relaxed 23 defect structures with PBEsol, and then, with r²SCAN, the best at each charge that the defect held. A relaxation stops, often at its first step in the second functional, once it is predicted to gain under 4 meV more in the first or 8 meV in the second, and that gain is counted. One that runs out of steps may have up to 50 meV left. The size correction (after Kumagai and Oba) uses a static permittivity of 12.5 to 13.2 by axis.", "Only the nearest neighbours are listed, so longer bonds may be left out.", "The remaining notes are on the crystal's structure and ground state.", "The gap in r²SCAN is typically 20 to 30% too narrow, by our tests."], "caution": "Some of these results are doubtful; see the notes after them.", "structure": {"cell": {"a": 8.217, "b": 8.213, "c": 6.694, "beta": 127.05}, "sites": [["Cd", "4a", 0, 0.1332, 0], ["Si", "4a", 0.0128, 0.38, 0.5], ["As", "4a", 0.1545, 0.1443, 0.7493], ["P", "4a", 0.1121, 0.3991, 0.251]], "relaxed_in": "r²SCAN", "starting_structure": "a calculated one from the Open Quantum Materials Database"}, "values": {"host_band_gap_eV": 1.84, "stable_charges": [3, 2, 1, 0, -1], "transition_levels": [{"charges": "+3/+2", "above_valence_band_eV": 0.15, "below_conduction_band_eV": 1.69}, {"charges": "+2/+1", "above_valence_band_eV": 0.17, "below_conduction_band_eV": 1.66}, {"charges": "+1/0", "above_valence_band_eV": 0.66, "below_conduction_band_eV": 1.18}, {"charges": "0/-1", "above_valence_band_eV": 0.76, "below_conduction_band_eV": 1.08}]}, "ground_state": {"method": "r²SCAN", "program": "our DFT code", "energy_above_hull_meV_per_atom": 3, "magnetic_order": "none"}, "notes_on_the_results": {"notes": ["VASP then ran DD-RSH-CAM on seven of the defect's structures and on the perfect cell, with the atoms held. Those are the states that were stable in r²SCAN or might become so, and the hybrid hasn't tested any other charge. The valence-band top is the perfect cell's highest level, moved by r²SCAN's step from its k-point to the true top, and the gap of 1.8 eV is DD-RSH-CAM's by our DFT code. DD-RSH-CAM's share of exact exchange falls from 100% at short range to 10% at long range, which is the inverse of the crystal's electronic permittivity, and is half way between at 0.4 Å.", "As the Fermi level rises through the gap, the defect's charge goes from +3 to +2, then +1, then 0, then −1. (+3/+2) lies 0.15 eV above the valence-band top and 1.69 eV below the conduction-band bottom. (+2/+1) lies 0.17 eV above the valence-band top and 1.66 eV below the conduction-band bottom. (+1/0) lies 0.66 eV above the valence-band top and 1.18 eV below the conduction-band bottom. (0/−1) lies 0.76 eV above the valence-band top and 1.08 eV below the conduction-band bottom.", "Counting from the valence-band top, the study from r²SCAN's energies, in HSE06's gap of 1.8 eV, has (+3/+2) at 0.04 eV; (+2/+1) at 0.10 eV; (+1/0) at 0.63 eV; (0/−1) at 0.73 eV; (−1/−2) at 1.69 eV. That puts (+3/+2) 1.78 eV, (+2/+1) 1.72 eV, (+1/0) 1.19 eV, (0/−1) 1.09 eV and (−1/−2) 0.13 eV below HSE06's conduction-band bottom.", "At a charge of +3, its 2 nearest Si (at first 2.36 Å away) move about 0.6 Å outwards, and its 2 nearest Cd (at first 2.65 Å away) move about 0.35 Å outwards. At a charge of +2, with one unpaired electron and 46% of the atoms' spin on one Si, its 2 nearest Si (at first 2.36 Å away) move by 0.1 to 0.5 Å outwards, and its 2 nearest Cd (at first 2.65 Å away) move about 0.35 Å outwards. At a charge of +1, its 2 nearest Si (at first 2.36 Å away) move about 0.1 Å inwards, and its 2 nearest Cd (at first 2.65 Å away) move about 0.3 Å outwards. At a charge of 0, with one unpaired electron and 67% of the atoms' spin on two Si, one As and two P, one Cd atom nearby moves 1.5 Å towards the site, and then has 2 Si at 2.82 to 2.86 Å, 1 P at 2.89 Å, 1 As at 2.93 Å and 2 Cd at 3.60 to 3.63 Å. At a charge of −1, one Cd atom nearby moves 1.7 Å towards the site, and then has 2 Si at 2.66 to 2.72 Å, 1 As at 2.98 Å, 1 P at 3.08 Å and 1 Cd at 3.47 Å.", "That near the valence-band top, and at so high a charge, (+3/+2) and (+2/+1) may not lie in the gap at all, given the error of the correction for the cell's size.", "The charges +2 and 0 are stable by 0.05 eV at most, which is within this method's error, so they may not all be stable."]}, "run_times": {"this_property": ["Our DFT code, r²SCAN DFPT permittivity and Born charges with their ground state (8 atoms, 128 k-points, further k-points of its own for the field's response): 58 s on 16 vCPUs (AMD EPYC).", "Our DFT code, RPA@r²SCAN dielectric matrix at one q-point with its ground state (8 atoms, 4 k-points, 752 empty bands, 150 eV screening cutoff): 20 s on 16 vCPUs (AMD EPYC).", "Our DFT code, DD-RSH-CAM single point (8 atoms, 80 k-points): 1.7 min on 16 vCPUs (AMD EPYC).", "Our DFT code, DD-RSH-CAM's screened stand-in single point with band energies (8 atoms, 80 k-points, bands at 4 k-points): 1.7 min on 16 vCPUs (AMD EPYC).", "Our DFT code, r²SCAN single point (8 atoms, 60 k-points): 10 s on 4 vCPUs (AMD EPYC).", "Our DFT code, HSE06 single point with band energies (8 atoms, 80 k-points, bands at 4 k-points): 86 s on 16 vCPUs (AMD EPYC).", "Our DFT code, r²SCAN single point with band energies (8 atoms, 5×5×5 k-mesh, bands at 4 k-points): 13 s on 4 vCPUs (AMD EPYC).", "Our DFT code, r²SCAN DFPT Γ-point phonons, permittivity and Born charges with their ground state (8 atoms, 128 k-points, further k-points of its own for the field's response): 90 s on 16 vCPUs (AMD EPYC).", "pydefect, finite-size charge corrections, 33 runs: 2 to 5 s each on 4 vCPUs, summing to 78 s.", "Its runs, timed or not, include those on the perfect crystal, and the semilocal search for the defect's structures."]}}